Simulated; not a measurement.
{"formula": "Np2AuSb4", "space_group": "P-4m2", "property": "electric field gradients and quadrupole couplings", "method": {"name": "r²SCAN+rVV10", "program": "dft", "known_error": "These runs use the DFT code's usual PAW data, as the ground state did."}, "notes": ["The gradients are for atoms at rest. Vzz is the tensor's principal value of largest size. A coupling is the size of eQVzz/h, for the isotope's tabulated quadrupole moment Q (Stone, IAEA, INDC(NDS)-0833, 2021). A site's number counts its element's sites in the structure's order.", "Spin–orbit coupling is left out, which can move the gradients at and beside Np, Au and Sb. In our tests it moved some heavy elements' by next to nothing, and Bi's in Bi₂Se₃ by over half.", "The gradients are those of the magnetic state, whose order, uneven filling of the orbitals or slight distortion can give a site a gradient or an asymmetry that the structure's symmetry forbids. Where it makes a site's atoms differ, the largest is given. An NQR line leaves out the hyperfine field of that order, which would split it.", "The remaining notes are on the crystal's structure and ground state.", "A partly filled 5f shell has several states in r²SCAN, and a calculation can end in one that is up to 0.1 eV per atom above the lowest, with another gap and another ranking of the magnetic orders. In our tests, r²SCAN's volumes for metals with moments on uranium, plutonium or americium ran from 6% too small to 15% too large.", "The ground state's moments on neptunium are the spins alone, without the orbital moments that spin–orbit coupling brings. The real moments on neptunium, and their order, may be quite different, and in many such metals they vanish.", "DFT can miss strong correlation in the 5f bands of neptunium, so the real states at the Fermi level may be quite different.", "r²SCAN+rVV10 can give a metal moments that are too large, or that the real one lacks, and can choose the wrong order."], "caution": "Some of these results are doubtful; see the notes after them.", "structure": {"cell": {"a": 4.393, "c": 9.728}, "sites": [["Np", "2g", 0, 0.5, 0.2438], ["Au", "1a", 0, 0, 0], ["Sb", "1c", 0.5, 0.5, 0.5], ["Sb", "1d", 0, 0, 0.5], ["Sb", "2g", 0, 0.5, 0.8359]], "relaxed_in": "r²SCAN+rVV10", "starting_structure": "a calculated one from the Alexandria database"}, "values": {"sites": {"Np": {"Vzz_1e21_V_per_m2": null}, "Au": {"Vzz_1e21_V_per_m2": -0.37, "asymmetry": 0.0, "Vzz_axis": "along c", "isotope": "197Au", "quadrupole_coupling_size_MHz": 4.95, "highest_NQR_line_MHz": 2.47}, "Sb1": {"Vzz_1e21_V_per_m2": -37.1, "asymmetry": 0.0, "isotope": "121Sb", "quadrupole_coupling_size_MHz": 488, "highest_NQR_line_MHz": 146}, "Sb2": {"Vzz_1e21_V_per_m2": -41.1, "asymmetry": 0.0, "isotope": "121Sb", "quadrupole_coupling_size_MHz": 540, "highest_NQR_line_MHz": 162}, "Sb3": {"Vzz_1e21_V_per_m2": -24.7, "asymmetry": 0.77, "isotope": "121Sb", "quadrupole_coupling_size_MHz": 324, "highest_NQR_line_MHz": 89.0}}}, "ground_state": {"method": "r²SCAN+rVV10", "program": "dft", "energy_above_hull_meV_per_atom": 0, "magnetic_order": "antiferromagnetic", "kind_of_order_is_decided_in_this_method": false}, "notes_on_the_results": {"notes": ["In 10²¹ V/m², Vzz comes out as +5.67 (asymmetry 0.37) at Np. That isn't given as a value, since the f shell may be partly filled, and this calculation can't be relied on for which of its orbitals are filled.", "At Au, a coarser mesh of k-points changes the gradient by 14%.", "By Löwdin's projections in the DFT code, Au's d orbitals hold 9.58 electrons, and dxy + dx²−y² − (dxz + dyz)/2 − dz² is +0.03, with z along the axis of Vzz. These counts move charge from anions to cations, so they compare only between sites with like neighbours, and to about 0.03 electron. A positive imbalance makes Vzz more positive, but uneven p orbitals, which aren't counted, often outweigh it.", "The gradient at Au is less sure than the known error says. Those of linear gold(I) were 11 to 38% too small, and those of square-planar gold(III) up to 1.9 mm/s off, most of all where the measured one is near zero.", "At Sb1, Sb2 and Sb3, a coarser mesh of k-points may change the gradient by up to a quarter, or by 0.04 × 10²¹ V/m² where it is small.", "The remaining notes are on the crystal's structure and ground state.", "The magnetic order is undecided, since the lowest states are too close to rank with confidence."]}, "run_times": {"this_property": ["r²SCAN+rVV10 single point with electric field gradients (7 atoms, 2,028 k-points, spin-polarised): 2.2 min on 16 vCPUs (Intel Xeon).", "r²SCAN+rVV10 single point with electric field gradients on a coarser k-mesh as a check (7 atoms, 968 k-points, spin-polarised): 3.7 min on 4 vCPUs (Intel Xeon).", "r²SCAN+rVV10 single point (7 atoms, 486 k-points, spin-polarised): 39 s on 16 vCPUs (AMD EPYC).", "Together these used 60 vCPU-minutes."]}}